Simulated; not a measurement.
{"fragment": "CO", "formula": "CO", "face": "IrAl(110)", "about": "Part of a network of reactions for the thermal atomic layer deposition of IrAl on itself. The slab was cut from the crystal at rev-vdW-DF2's lattice (a = 3.006 Å), and is 6.5 Å thick, with its lowest 50% of atoms held and Al and Ir outermost. In rev-vdW-DF2 it had the lowest surface energy, by only 1 to 3%, of 8 endings of 5 low-index faces that aren't polar, each in its smallest cell, at chemical potentials midway between those of the film's equilibria with its two neighbouring solids. In rev-vdW-DF2's tests of this slab with Cl, CO and an adatom, a finer k-mesh than the energies' moved an energy of adsorption by up to 0.04 eV (2.2%), a wider cell (where the site was the same) by 0.02 eV (1.0%), and more held layers by 0.08 eV (4.1%), where the percentages are of those energies' mean size.", "method": "Plane-wave PAW DFT. rev-vdW-DF2 made the structures and vibrations, from starts that learned potentials proposed, and r²SCAN+rVV10, optB88-vdW and RPBE are single points on those structures. optB88-vdW is close kin to rev-vdW-DF2, so their agreement shows little, and RPBE has no dispersion, so it binds large fragments too weakly. A star marks what is adsorbed. Each fragment is alone in its cell on a clean face, where a film that grows is crowded and rough. Energies are electronic, with no zero-point energy unless they say so. The slab is Al32Ir32, with its lowest 32 atoms held, in a cell of 1.02 nm² by 22.5 Å, with a dipole correction. Its k-mesh is 2×2 shifted for structures and 3×3 for energies, which are extrapolated from a Gaussian smearing of 0.2 eV. Each energy had a search for lower electronic states. rev-vdW-DF2's also tested for a magnet, and the other methods have spin only where it found one. Free molecules and solids were relaxed in rev-vdW-DF2 too, in cells and meshes of their own, and each method has one cutoff for them and the slab. Atoms count as bonded within 1.22 times the sum of their covalent radii plus 0.1 Å, and hollows of different stacking aren't told apart. Wavenumbers are with the slab held still, so by the reduced mass the stretch of a bond to one of its atoms is too low, by up to about half where that atom is much the lighter.", "search": "The learned potential PET-MAD relaxed 40 starts, which were made by docking it at random sites. It then tried 16 changes to the lowest. Another learned potential relaxed 48 more starts. DFT relaxed 2 of the proposed structures.", "known_errors": ["Against 9 binding energies of H, O and small molecules on Ru, Rh and Ir, derived from measurements, the mean absolute error was 0.33 eV (29% of the mean size) in rev-vdW-DF2, 0.49 (43%) in r²SCAN+rVV10, 0.33 (29%) in optB88-vdW and 0.29 (25%) in RPBE. In rev-vdW-DF2, all of them were too strong. RPBE's error is mostly that of NH₃ and two alkanes, which it binds too weakly or not at all. In rev-vdW-DF2, 7 differences between them of over 0.2 eV (0.61 on average) were 25% off, and 100% had the right sign. So rev-vdW-DF2 missed our pass mark (0.2 eV and 25%, with differences under 50% off and 85% right in sign). Trends between faces are barely tested. No measured case had a halogen, a precursor or a large ligand, or was on Mo or a compound.", "A random 75 early fragments were searched again, about three times as hard and from another seed. In rev-vdW-DF2 that found a state over 0.1 eV lower (3% of a mean formation energy) in 6 of them, by at most 0.8 eV. The larger ones among them had had about 50 to 65 starts on PET-MAD, where later ones have 112."], "adsorption_energy_eV": {"reaction": "CO(g) → CO*", "rev-vdW-DF2": -2.19, "r²SCAN+rVV10": -2.42, "optB88-vdW": -2.11, "RPBE": -1.85, "range": "0.57 eV, 27% of their mean size (0.31 eV without RPBE)", "signs": "agree"}, "formation_energy_eV": {"reaction": "CH4(g) + H2O(g) → CO* + 3 H2(g)", "rev-vdW-DF2": 0.56, "r²SCAN+rVV10": 0.65, "optB88-vdW": 0.52, "RPBE": 0.86, "range": "0.34 eV, 53% of their mean size (0.13 eV without RPBE)", "signs": "agree"}, "desorption": {"about": "Whole, by detailed balance with an ideal gas, assuming that every collision sticks with no barrier, on 15 sites a nm². It may react sooner. The adsorbate's atoms vibrate harmonically on a rigid slab, with imaginary modes and those under 50 cm⁻¹ raised to that, which understates the entropy of what is loosely bound.", "°C": [200, 300, 400], "rev-vdW-DF2_zero_point_change_on_adsorbing_eV": 0.08, "free_energy_of_adsorption_at_10_Pa_eV": {"rev-vdW-DF2": [-1.02, -0.79, -0.56], "r²SCAN+rVV10": [-1.24, -1.01, -0.78], "optB88-vdW": [-0.94, -0.7, -0.47], "RPBE": [-0.68, -0.45, -0.22]}, "log10_rate_constant_per_s": {"rev-vdW-DF2": [-6.7, -2.8, -0.1], "r²SCAN+rVV10": [-9.0, -4.7, -1.7], "optB88-vdW": [-5.8, -2.1, 0.6], "RPBE": [-3.1, 0.2, 2.5], "range": [5.9, 4.9, 4.2], "range_without_RPBE": [3.2, 2.6, 2.3]}}, "in_rev-vdW-DF2": {"bonded": "C to 1 Ir", "bonds_to_the_slab_Å": {"C1–Ir(s)": [1.86]}, "own_bonds_Å": {"C1–O2": 1.16}, "bader_charge_e": -0.19, "bader_charges_e": {"C1": 0.91, "O2": -1.1}, "work_function_eV": {"clean": 5.22, "with_it": 5.33}, "d_band_centre_of_the_bonded_atoms_when_clean_eV": -1.69, "largest_move_of_a_slab_atom_Å": 0.22, "wavenumbers_cm-1": "61 63 438 453 482 1995", "poses_and_their_eV_above_it_on_the_structures_mesh": [["C to 1 Ir", 0.0], ["C to 2 Ir", 0.56]], "structure_Å": "C1 0.00 0.00 1.84; O2 -0.01 0.01 3.00; Ir(s) 0.01 -0.01 -0.02"}, "run_times": ["a search for a fragment's poses with the learned potential PET-MAD (66 atoms): 96 s on 16 vCPUs (AMD EPYC).", "relaxations with a learned potential, and not DFT (66 atoms): 6 s on one shared H100.", "rev-vdW-DF2 relaxation of a slab, 3 runs (64 to 66 atoms): 18 to 57 s each on 16 vCPUs (AMD EPYC, Intel Xeon).", "rev-vdW-DF2 single point on a slab, with a search for lower electronic states, 3 runs (64 to 66 atoms): 18 to 263 s each on 16 vCPUs (AMD EPYC).", "r²SCAN+rVV10 single point on a slab, with a search for lower electronic states, 2 runs (64 to 66 atoms): 66 to 67 s each on 16 vCPUs (AMD EPYC).", "optB88-vdW single point on a slab, with a search for lower electronic states, 2 runs (64 to 66 atoms): 24 to 30 s each on 16 vCPUs (AMD EPYC).", "RPBE single point on a slab, with a search for lower electronic states, 2 runs (64 to 66 atoms): 18 to 20 s each on 16 vCPUs (AMD EPYC).", "rev-vdW-DF2 force constants of an adsorbate by finite differences in the DFT code (66 atoms): 185 s on 16 vCPUs (AMD EPYC)."]}